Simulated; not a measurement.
{"film": "amorphous ZrSiO₄", "guest": "Cu", "charge": "+2", "method": "Plane-wave PAW DFT in our DFT code, at Γ, in fixed periodic cells with one added atom of the guest. Many starts were proposed by a learned potential, and r²SCAN found every structure here, with a cutoff of 330 eV, coarse grids and a held total spin. Energies are single points at those structures, with a free spin and the program's search for lower electronic states, in r²SCAN, r²SCAN+rVV10 and PBEsol at 570 eV, and in HSE06 and DD-PBE0 at 510 eV. (The cutoffs are smooth, and the program's warnings quote their upper ends, 10% higher.) Another method may prefer another site, spin or path than r²SCAN's. DD-PBE0 is PBE0 with 1/ε∞ of exact exchange, here 0.3. A full shell with a wide gap was tested for a magnetic state only in r²SCAN. There is no spin–orbit coupling, and no thermal or zero-point term. A cell's highest filled and lowest empty Kohn–Sham levels are given where they lie at the guest, shifted for its images, which can put them outside the gap.", "cells": "The film is modelled by 6 periodic cells, with no surface, which were chosen from 8 for a low energy, a wide gap and few dangling bonds. First the learned potential PET-MAD-S 1.6 quenched them from the melt at a median rate of about 70 K/ps, with springs to keep hot anions from pairing. r²SCAN, in an earlier build of our DFT code, then aged each by keeping whichever of over 100 local disturbances lowered it, and r²SCAN+rVV10 relaxed it to zero stress. This record uses 2 of them.", "check_against_measurements": "This film and charge haven't been checked. In the method's main check, which it missed, singly charged ions' barriers in SiO₂ and As₂Se₃ were about a quarter too low. Six looser comparisons were from 56% too low to 31% too high, and four disputed or doubtful measurements were missed by factors of 2 to 9.", "known_errors": "Cells' barriers scatter by a median 21% of their mean. A missed chain leaves a barrier too high, and a missed site too low. Searched twice as hard from another seed, 11 barriers under 2.8 eV moved by a mean of 7% (37% at worst). Higher ones are usually too high: 11 moved by a mean of 12% (39% at worst), mostly downwards. The RPA, at r²SCAN's structures, differed from 113 full shells' barriers by a mean of 4%, and VASP's r²SCAN from 14 barriers by 1%. In cells four times as large, 9 barriers at charge +1 moved by a mean of 1.4%, and 3 other saddles weren't found again. Real films have rarer and deeper traps, and other defects, than a few small cells do.", "film_alone": {"atoms_in_a_cell": {"O": 72, "Si": 18, "Zr": 18}, "density_g_per_cm3": 3.84, "r²SCAN_permittivity_at_Γ_as_a_median_of_three_cells": {"static": 10.43, "optical": 3.29}, "gap_at_Γ_eV": {"r²SCAN": 4.34, "r²SCAN+rVV10": 4.32, "PBEsol": 3.81, "HSE06": 5.51, "DD-PBE0": 6.78}}, "definitions": "A cell's barrier is the highest top on the lowest chain of hops found that takes the guest from its lowest site to a site at least 10 Å away, and counts from the lowest site. The search, in r²SCAN, pulled the guest from the low sites in many directions, ran elastic bands between some of them, converged the saddles that mattered, and relaxed to both sides of each. The other methods were run only at the first site and r²SCAN's one or two highest tops, so they can miss their own highest. It's that atom's own barrier, with no field and no other defect. The charge is the whole cell's, and the barrier has no correction for its images. The film's strain energy is that of its atoms as they stand, with the guest taken away, over the untouched film. Its lasting change compares the last site with the first, each emptied and relaxed. Two of the film's atoms count as bonded up to 0.33 Å over their covalent radii's sum, unless both are Si, Ge, B or P and they share two or more N, O or C neighbours. A bond is listed as broken or made only if their distance also changes by over 0.5 Å, and a metal's contacts with metals, Si or Ge aren't listed.", "this_charge's_mean_energy_over_the_stablest_at_mid-gap_eV": {"r²SCAN": 0.67, "HSE06": 0.43}, "mean_barrier_eV": {"r²SCAN": 2.04, "r²SCAN+rVV10": 2.03, "PBEsol": 1.81, "HSE06": 2.06, "DD-PBE0": 2.09}, "methods_spread_percent_of_r²SCAN's": 14, "methods_agree_on_the_cells'_order": true, "rates": {"about": "log₁₀ of the rate a second of such a move, from each method's mean barrier, with an assumed prefactor of 10¹³ a second, no field, and the film and the charge unchanged. An error of 0.2 eV is 1.5 powers of ten at 400 °C.", "100 °C": {"r²SCAN": -14.6, "r²SCAN+rVV10": -14.4, "PBEsol": -11.4, "HSE06": -14.8, "DD-PBE0": -15.2, "r²SCAN's_slowest_and_fastest_cells": [-15.4, -13.6]}, "400 °C": {"r²SCAN": -2.3, "r²SCAN+rVV10": -2.2, "PBEsol": -0.6, "HSE06": -2.4, "DD-PBE0": -2.6, "r²SCAN's_slowest_and_fastest_cells": [-2.7, -1.7]}}, "by_cell": {"cell 1": {"search": "269 pulls and 13 bands met 124 sites and 28 converged saddles, in 9,787 force calls, of which the last 3,875 gained little or nothing.", "barrier_eV": {"r²SCAN": 1.97, "r²SCAN+rVV10": 1.98, "PBEsol": 1.8, "HSE06": 1.93, "DD-PBE0": 1.94}, "r²SCAN": {"lowest_site": {"film's_bonds_changed": {"broken": {"Zr–O": 1}, "made": {"Zr–O": 3}}, "neighbours_Å": "O 1.90, O 2.01, O 2.05, O 2.05, O 2.30", "guest's_Bader_charge_e": 1.21, "cell's_moment_μB": 1.0, "guest's_Hirshfeld_moment_μB": 0.66, "highest_filled_level": {"over_the_film's_valence_edge_eV": -0.18, "share_on_the_guest": 0.66}, "lowest_empty_level": {"over_the_film's_valence_edge_eV": 1.78, "share_on_the_guest": 0.65}, "film's_strain_energy_eV": 2.39, "atoms_within_3.6_Å_of_the_guest_xyz": "O 0.70 1.05 1.42; O 1.74 0.52 -0.86; O -0.26 -0.55 -1.95; O -1.85 -0.09 0.87; O -0.02 -2.15 0.83; Si 1.24 0.00 -2.32; Zr -1.10 1.65 2.39; Zr 2.60 1.59 0.91; Si -3.25 -0.37 -0.04; O -1.24 2.96 0.64; Si 0.78 -3.27 0.00; Zr -1.56 -2.04 2.23; O -2.84 -1.48 -1.18; O 2.13 -2.62 -0.55; Zr -1.44 -2.24 -2.34"}, "highest_top": {"distance_from_the_lowest_site_Å": 10.6, "film's_bonds_changed_since_then": {"broken": {"Zr–O": 3}, "made": {"Zr–O": 1}}, "neighbours_Å": "O 1.90, O 1.99, O 1.99, O 2.06, O 2.41, O 2.51", "guest's_Bader_charge_e": 1.18, "cell's_moment_μB": 1.0, "guest's_Hirshfeld_moment_μB": 0.64, "lowest_empty_level": {"over_the_film's_valence_edge_eV": 1.06, "share_on_the_guest": 0.63}, "film's_strain_energy_eV": 2.75, "atoms_within_3.6_Å_of_the_guest_xyz": "O -1.11 0.06 -1.55; O -1.67 0.69 0.84; O 0.69 1.23 1.41; O 0.93 -1.67 -0.76; O 1.50 1.21 -1.45; O 0.70 -1.53 1.87; Si 1.78 -1.69 0.66; Si -2.45 0.37 -0.64; Si -0.85 1.77 1.81; Zr 0.75 -0.55 -2.65; O 2.78 -0.46 0.51; O -1.54 -2.47 1.04; Si -0.65 -2.32 2.38; Si 1.99 1.91 2.17"}, "hops": [{"top_eV": 0.22, "neighbours_at_the_top_Å": "O 1.91, O 1.92, O 1.93, O 2.24", "next_site_eV": 0.05, "neighbours_there_Å": "O 1.91, O 1.93, O 1.93, O 2.08", "guest_moves_Å": 1.4, "film's_largest_move_Å": 0.5}, {"top_eV": 1.57, "neighbours_at_the_top_Å": "O 1.87, O 1.92, O 2.13, O 2.19, O 2.50", "next_site_eV": 0.96, "neighbours_there_Å": "O 1.86, O 1.87, O 2.13, O 2.55, O 2.57", "guest_moves_Å": 4.9, "film's_largest_move_Å": 0.6, "lesser_sites_passed": 2}, {"top_eV": 1.32, "neighbours_at_the_top_Å": "O 1.90, O 1.95, O 2.53, O 2.55", "next_site_eV": 1.09, "neighbours_there_Å": "O 1.92, O 1.96, O 2.04", "guest_moves_Å": 1.7, "film's_largest_move_Å": 1.1, "lesser_sites_passed": 2}, {"top_eV": 1.33, "neighbours_at_the_top_Å": "O 1.94, O 1.95, O 2.39, O 2.43", "next_site_eV": 0.81, "neighbours_there_Å": "O 1.96, O 2.00, O 2.02, O 2.06, O 2.53", "guest_moves_Å": 1.3, "film's_largest_move_Å": 0.4}, {"top_eV": 1.23, "neighbours_at_the_top_Å": "O 1.90, O 1.97, O 1.98, O 2.36", "next_site_eV": 0.55, "neighbours_there_Å": "O 1.91, O 1.94, O 1.98, O 2.05", "guest_moves_Å": 1.8, "film's_largest_move_Å": 1.0}, {"top_eV": 1.97, "neighbours_at_the_top_Å": "O 1.90, O 1.99, O 1.99, O 2.06, O 2.41, O 2.51", "next_site_eV": 1.31, "neighbours_there_Å": "O 1.87, O 1.89, O 1.90, O 2.03", "guest_moves_Å": 3.7, "film's_largest_move_Å": 0.6, "lesser_sites_passed": 2}], "film's_bonds_changed_at_the_end": {"broken": {"Zr–O": 2}, "made": {"Zr–O": 1}}, "lasting_change_in_the_film_eV": 0.0}}, "cell 2": {"search": "220 pulls and 4 bands met 105 sites and 15 converged saddles, in 6,617 force calls, of which the last 3,875 gained little or nothing.", "barrier_eV": {"r²SCAN": 2.1, "r²SCAN+rVV10": 2.07, "PBEsol": 1.81, "HSE06": 2.19, "DD-PBE0": 2.24}, "r²SCAN": {"lowest_site": {"film's_bonds_changed": "none", "neighbours_Å": "O 1.79, O 1.90, O 1.91", "guest's_Bader_charge_e": 1.21, "cell's_moment_μB": 1.0, "guest's_Hirshfeld_moment_μB": 0.68, "lowest_empty_level": {"over_the_film's_valence_edge_eV": 1.04, "share_on_the_guest": 0.66}, "film's_strain_energy_eV": 2.1, "atoms_within_3.6_Å_of_the_guest_xyz": "O -0.52 0.21 1.70; O 1.00 -0.39 -1.57; O 0.79 1.73 -0.21; O 2.36 -0.10 1.07; Si -0.24 -0.63 -2.58; O -1.28 -1.58 -1.79; Zr 2.67 0.77 -0.88; Si 0.78 2.95 0.83; Zr 1.01 0.43 3.05; O -0.95 0.69 -3.15"}, "highest_top": {"distance_from_the_lowest_site_Å": 4.9, "film's_bonds_changed_since_then": {"broken": {"Zr–O": 2}, "made": {"Zr–O": 1}}, "neighbours_Å": "O 1.92, O 1.98, O 1.99, O 2.01, O 2.58", "guest's_Bader_charge_e": 1.18, "cell's_moment_μB": 1.0, "guest's_Hirshfeld_moment_μB": 0.65, "lowest_empty_level": {"over_the_film's_valence_edge_eV": 0.49, "share_on_the_guest": 0.64}, "film's_strain_energy_eV": 2.84, "atoms_within_3.6_Å_of_the_guest_xyz": "O -1.84 -0.31 -0.43; O 1.24 0.85 -1.29; O 0.92 0.76 1.59; O 0.11 -1.55 1.27; O -0.08 -2.30 -1.17; Si 0.51 -0.54 2.51; Zr -1.93 -2.11 0.31; Zr 2.20 1.94 0.44; O -1.82 2.35 -0.72; Zr -0.34 2.00 -2.40; O 0.67 3.29 0.13; O -0.94 -0.32 3.21; O 2.78 -2.07 0.27; Zr 1.24 -3.25 0.37; Si 2.28 0.53 -2.61; O -1.80 0.97 -2.91"}, "hops": [{"top_eV": 1.71, "neighbours_at_the_top_Å": "O 1.82, O 2.01, O 2.12", "next_site_eV": 0.68, "neighbours_there_Å": "O 1.82, O 1.84, O 1.92", "guest_moves_Å": 3.3, "film's_largest_move_Å": 0.9, "lesser_sites_passed": 3}, {"top_eV": 2.1, "neighbours_at_the_top_Å": "O 1.92, O 1.98, O 1.99, O 2.01, O 2.58", "next_site_eV": 0.85, "neighbours_there_Å": "O 1.92, O 1.93, O 1.96, O 2.01, O 2.45", "guest_moves_Å": 3.3, "film's_largest_move_Å": 0.6, "lesser_sites_passed": 1}, {"top_eV": 1.69, "neighbours_at_the_top_Å": "O 1.92, O 1.93, O 2.16, O 2.27, O 2.39, O 2.52", "next_site_eV": 1.14, "neighbours_there_Å": "O 1.87, O 1.87, O 1.92, O 2.12", "guest_moves_Å": 1.5, "film's_largest_move_Å": 0.8, "lesser_sites_passed": 2}, {"top_eV": 1.79, "neighbours_at_the_top_Å": "O 1.93, O 1.94, O 1.94, O 2.28", "next_site_eV": 1.26, "neighbours_there_Å": "O 1.88, O 1.89, O 1.99, O 2.01", "guest_moves_Å": 2.0, "film's_largest_move_Å": 0.9, "lesser_sites_passed": 2}, {"top_eV": 1.89, "neighbours_at_the_top_Å": "O 1.86, O 1.86, O 2.03, O 2.07", "next_site_eV": 0.87, "neighbours_there_Å": "O 1.88, O 1.96, O 2.06, O 2.17, O 2.51", "guest_moves_Å": 2.7, "film's_largest_move_Å": 0.9, "lesser_sites_passed": 1}, {"top_eV": 1.16, "neighbours_at_the_top_Å": "O 1.84, O 1.88, O 2.21, O 2.37, O 2.37", "next_site_eV": 0.96, "neighbours_there_Å": "O 1.87, O 1.88, O 2.00, O 2.04", "guest_moves_Å": 2.1, "film's_largest_move_Å": 0.5, "lesser_sites_passed": 1}], "film's_bonds_changed_at_the_end": {"broken": {"Zr–O": 1}}, "lasting_change_in_the_film_eV": 0.0}}}, "run_times": ["further relaxations at one charge, in r²SCAN at the searches' cutoff, in our DFT code, 2 runs (109 atoms): 2,822 to 4,614 s each on 16 vCPUs (AMD EPYC 9755, Intel Xeon).", "a stretch of the search for hops, in r²SCAN at the searches' cutoff, in our DFT code, 5 runs (109 atoms): 7,642 to 9,341 s each on 16 vCPUs (Intel Xeon, Intel Xeon 6975P-C).", "a stretch of the search for hops, in r²SCAN at the searches' cutoff, in our DFT code, 2 runs (109 atoms): 337 to 1,620 s each on one H100.", "bands that could complete a lower chain, in r²SCAN at the searches' cutoff, in our DFT code (109 atoms): 30 s on one H100.", "single points in r²SCAN, with the search for lower states, in our DFT code, 7 runs (108 to 109 atoms): 102 to 1,973 s each on 8 vCPUs (AMD EPYC, Intel Xeon).", "single points in r²SCAN, then r²SCAN+rVV10, then PBEsol, with the search for lower states, in our DFT code, 4 runs (109 atoms): 208 to 423 s each on 8 vCPUs (AMD EPYC, Intel Xeon).", "single points in HSE06, then DD-PBE0, with the search for lower states, in our DFT code, 2 runs (109 atoms): 810 to 821 s each on 16 vCPUs (Intel Xeon).", "relaxations of the film with the guest taken out, in r²SCAN at the searches' cutoff, in our DFT code, 2 runs (108 atoms): 226 to 299 s each on 4 vCPUs (AMD EPYC).", "single points in HSE06, then DD-PBE0, with the search for lower states, in our DFT code, 2 runs (109 atoms): 27 to 32 s each on one H100."]}